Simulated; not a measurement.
{"formula": "La2HfIn9", "space_group": "P4/mmm", "property": "vacancy", "of": {"defect": "In vacancy", "site": ["In", "1c", 0.5, 0.5, 0], "charge": 0}, "method": {"name": "r²SCAN supercell, relaxed in a fixed cell", "program": "dft", "known_error": "In 25 pure metals the vacancy's energy was 0.3 eV from the measured one on average and up to 1.1 eV off; no alloy or metallic compound was checked, and of magnetic compounds only two oxides, whose O vacancies were 0.3 and 0.9 eV too high."}, "notes": ["It is in a supercell of 48 atoms that repeats every 9.4 Å.", "Its cell was run without spin, so no moment was looked for.", "In the compound the chemical potential of In is at most its element's, and wherever it is lower, the vacancy costs less by as much.", "An element's sites are numbered in the order in which the structure lists them.", "The values leave out spin–orbit coupling."], "structure": {"cell": {"a": 4.684, "c": 13.886}, "sites": [["La", "2g", 0, 0, 0.3236], ["Hf", "1a", 0, 0, 0], ["In", "1c", 0.5, 0.5, 0], ["In", "2e", 0, 0.5, 0.5], ["In", "2h", 0.5, 0.5, 0.33], ["In", "4i", 0, 0.5, 0.1524]], "relaxed_in": "r²SCAN", "starting_structure": "a calculated one, made by putting other elements into a structure from the Materials Project or the Crystallography Open Database and relaxing it with the learned potential PET-OMat"}, "values": {"formation_energy_with_its_atom_put_in_its_element_eV": 0.41, "the_same_with_no_atom_moved_eV": 0.94, "element_as": "tetragonal In (space group I4/mmm)", "change_of_net_moment_muB": null}, "ground_state": {"method": "r²SCAN", "program": "dft", "energy_above_hull_meV_per_atom": 32, "magnetic_order": "none"}, "notes_on_the_results": {"notes": ["Of the sites that DFT relaxed, the cheapest is In1. The energy with no atom moved is rough, since it adds the gain by relaxing as found on the relaxation's coarser k-points.", "Relaxing moves the nearest atoms: 8 In by 0.22 Å inwards; 4 Hf by 0.16 Å outwards.", "The final run's finer k-points lowered the vacancy's energy by 0.09 eV, which is included. A learned potential (PET-OMat) gave DFT its first guesses, and found no other low minimum by pushing the atoms around this vacancy. Also relaxed: In4, 0.53 eV higher (its largest move is In's 0.27 Å); In3, 0.68 eV higher (its largest move is In's 0.11 Å); In2, 0.77 eV higher (its largest move is In's 0.07 Å). That comparison is only on the relaxation's coarser k-points."]}, "run_times": {"this_property": ["The learned potential PET-OMat, relaxations of a supercell with a vacancy (47 atoms, 4 defect positions): 45 s on 16 vCPUs (AMD EPYC).", "r²SCAN relaxation in a fixed cell, 5 runs (18 k-points): from 24 s to 70 s (both of those: 47 atoms, 4 steps) on 16 vCPUs, summing to 3.4 min.", "r²SCAN single point, 2 runs (12 atoms): 12 s (72 k-points) and 42 s (432 k-points) on 4 vCPUs.", "r²SCAN single point, 6 runs: from 18 s (47 atoms, 18 k-points) to 46 s (47 atoms, 108 k-points) on 16 vCPUs (AMD EPYC), summing to 3.2 min.", "Together these used 2.0 vCPU-hours.", "Its runs, timed or not, include those on the perfect crystal, but not any shared ones behind its element's energy."]}}